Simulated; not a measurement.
{"formula": "Mg2TiPd3", "space_group": "Cmmm", "property": "orbital make-up of the electronic states", "method": {"name": "r²SCAN, with Löwdin's projections of the states", "program": "our DFT code", "known_error": "In our tests on 61 crystals, our DFT code and VASP agreed within 0.05 eV on a centre and 1 point on a share nine times in ten, but another choice of orbitals often changes a share by 10 to 60% of itself, and typically moves a centre by 0.1 eV, or by 0.3 for an early metal's d and 0.7 for a metal's p."}, "notes": ["Our DFT code projects the states on free atoms' orbitals, made orthogonal by Löwdin's method, and our own script averages over energy, so counts and shares are approximate.", "A shell's centre is the mean energy of the middle 80% of its filled states, over all its element's atoms, and its marks are the means around their 10% and 90% points. Its count includes its share of the bonds, so a formally empty shell has one too.", "Energies are from the Fermi level, and states are counted down to −12 eV, or −17 for Ti 3d. A shell may have gaps between its marks, so its centre is a mean and needn't be a level. Weight in a distant band can pull a mark far out, and the centre too.", "Densities of states are of both spins, and are converged to about 5%, except beside narrow peaks and in dips. Those at the Fermi level are averaged over about 0.1 eV, so beside a steep edge they take in its tail."], "caution": "Some of these results are doubtful; see the notes after them.", "structure": {"cell": {"a": 4.49, "b": 13.504, "c": 6.268}, "sites": [["Mg", "2a", 0, 0, 0], ["Mg", "2d", 0, 0, 0.5], ["Mg", "4i", 0, 0.3327, 0], ["Ti", "4j", 0, 0.3371, 0.5], ["Pd", "4l", 0, 0.5, 0.2538], ["Pd", "8n", 0, 0.1724, 0.2639]], "relaxed_in": "r²SCAN", "starting_structure": "a calculated one from the Alexandria database"}, "values": {"filled_shells": {"Ti 3d": {"electrons_per_atom": 2.8, "centre_eV": -2.46, "lower_mark_eV": -4.8, "upper_mark_eV": -0.2}, "Pd 4d": {"electrons_per_atom": 9.5, "centre_eV": -3.62, "lower_mark_eV": -4.8, "upper_mark_eV": -2.4}}, "states_at_the_fermi_level_per_eV_per_atom": 0.62, "mean_states_per_eV_per_atom_in_ranges_from_the_fermi_level": {"−1.5 to 0 eV": 0.4, "−0.3 to 0 eV": 0.57, "0 to 0.3 eV": 0.66, "0 to 1.5 eV": 0.8}, "shares_at_the_fermi_level_percent": {"Ti 3d": 40, "Pd 4d": 20, "the rest": 40}, "states_at_the_fermi_level_per_eV_per_atom_of_its_element": {"Ti 3d": 1.5, "Pd 4d": 0.25}}, "ground_state": {"method": "r²SCAN", "program": "our DFT code", "energy_above_hull_meV_per_atom": 7, "magnetic_order": "none"}, "notes_on_the_results": {"notes": ["Within 1.5 eV of the Fermi level the density of states, per eV and atom and averaged over about 0.1 eV, is highest (1.06) at +0.70 eV. Within 1.5 eV of the Fermi level it is lowest (0.25) at the lower end of that range.", "The rest of the states lies in shells that aren't named, such as most elements' outer s, or in no orbital, as between the atoms. At the Fermi level it is so large that the named shells are a poor description. Most metals' empty p shells aren't projected on, so their neighbours' counts and shares take in part of that weight."]}, "run_times": {"this_property": ["Our DFT code, r²SCAN single point with density of states (12 atoms, 384 k-points, 2,816-point k-mesh for the density of states): 26 s on 16 vCPUs (AMD EPYC)."]}}